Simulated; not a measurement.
{"material": "amorphous Si₆₆B₃₄ oxynitride with 5% N", "family": "silicate glasses and oxynitrides", "design": {"base": "Si", "second": "B", "second_percent": 34, "third": null, "third_percent": 0, "fourth": null, "fourth_percent": 0, "nitrogen": 5}, "nominal_atomic_percent": {"B": 12.21, "N": 3.2, "O": 60.89, "Si": 23.7}, "method": "One cell of this glass, which learned potentials quenched from the melt and DFT then relaxed. One cell's values scatter about the glass's. Springs kept the hot anions from pairing. So fast a quench leaves more disorder than a real glass has, and the composition may really crystallise or unmix. VASP then calculated the cells in r²SCAN+rVV10 at one k-point, without spin. A cell counts as relaxed if no force is over 0.15 eV/Å. A learned potential proposes how the ions follow a strain or a field, and directions in which it slides are pinned. That can leave one cell's modulus a fifth too high. The moduli are Voigt's averages, an upper bound. Neighbours are counted within 1.32 times the cation's usual distance to its three nearest anions, and their means are over the cations. The mean bond length averages each kind of bond's median. The formation energy is from the elements' crystals and molecules, whose runs had their own cutoff and k-meshes, with no correction. The electrons' responses are plain r²SCAN's. The spectrum is of independent electrons on a finer mesh, with the empty bands raised by HSE06's shift. Tauc's line is fitted where α is 30,000 to 200,000 per cm, and no gap is given where it ends well below the cells' lowest transitions. The index is at 633 nm, from ε∞ in a finite field, with that spectrum's dispersion.", "check_against_measurements": {"summary": "Against measurements on dense films and bulk glasses of oxides and oxynitrides, this method's mean error, and its root-mean-square error in a change, were: density 1% low and 5% (45 cases); Young's modulus 18% low and 21% (29 cases); index 1% high and 3% (34 cases); dielectric constant κ 3% low and 37% (76 cases); Tauc gap 13% low and 23% (31 cases, and 1 with no value). Over amorphous materials of all sorts, they were 1% high and 2% for 50 bond lengths, and 1% high and 13% for 53 coordination numbers. No formation energy or thermal conductivity was compared.", "properties": {"density": {"bar": "met", "least_change_taken_as_resolved": "12%"}, "Young's modulus": {"bar": "missed, with an error in a change of 21% (23% among films), against a bar of 11% and 64% for predicting no change", "least_change_taken_as_resolved": "26%"}, "refractive index": {"bar": "missed, with an error in a change of 4.1% among films, against a bar of 3.5% and 19% for predicting no change", "least_change_taken_as_resolved": "7%"}, "dielectric constant κ": {"bar": "missed, with an error in a change of 37% (45% among films), against a bar of 15% and 90% for predicting no change", "least_change_taken_as_resolved": "57%"}, "Tauc gap": {"bar": "missed, with an error in a change of 23%, against a bar of 9% and 39% for predicting no change", "least_change_taken_as_resolved": "26%"}, "mean bond length": {"bar": "missed, with an error in a change of 2.7% among films, against a bar of 2% and 22% for predicting no change", "least_change_taken_as_resolved": "4%"}, "mean coordination number": {"bar": "missed, with an error in a change of 13% (15% among films), against a bar of 10% and 69% for predicting no change", "least_change_taken_as_resolved": "17%"}}}, "caution": "Some of these results are doubtful; see the notes after them.", "atoms_in_the_cell": {"B": 13, "N": 3, "O": 63, "Si": 24}, "density_g_per_cm3": 2.079, "youngs_modulus_gpa": 36.997, "mean_coordination": 3.649, "mean_bond_length_angstrom": 1.554, "formation_energy_ev_per_atom": -2.659, "static_dielectric_constant": 3.631, "refractive_index": 1.471, "tauc_gap_ev": 7.124, "bulk_modulus_gpa": 26.723, "shear_modulus_gpa": 14.574, "electronic_dielectric_constant": 2.138, "hse06_gap_between_levels_at_gamma_ev": 4.389, "failures": [], "structure_from_the_learned_potential": {"cubic_cell_side_angstrom": 11.437, "positions_angstrom": {"B": [[2.044, 3.268, 0.713], [6.99, 0.231, 1.555], [10.227, 8.54, 2.078], [7.567, 1.594, 8.021], [0.387, 8.593, 6.939], [3.719, 2.972, 2.281], [8.474, 5.303, 8.791], [2.917, 10.877, 2.213], [5.031, 4.705, 3.128], [1.713, 3.18, 7.688], [9.657, 0.953, 6.73], [2.322, 1.549, 3.546], [7.31, 4.221, 3.955]], "N": [[1.096, 1.315, 4.123], [6.555, 11.221, 0.259], [3.669, 9.688, 2.499]], "O": [[7.79, 4.972, 9.922], [10.279, 4.131, 1.281], [9.794, 10.932, 3.777], [6.565, 2.125, 7.269], [10.675, 1.615, 6.161], [1.36, 0.154, 6.554], [9.676, 8.425, 9.74], [4.41, 9.31, 11.34], [4.932, 3.61, 2.326], [8.86, 1.619, 7.606], [3.095, 0.492, 2.995], [8.334, 0.421, 1.749], [2.848, 5.037, 10.202], [7.936, 5.135, 7.523], [8.299, 7.68, 7.532], [6.011, 6.48, 6.463], [8.221, 9.136, 4.85], [8.298, 6.584, 5.132], [3.941, 5.512, 3.269], [0.274, 6.448, 1.725], [4.424, 7.97, 4.365], [3.196, 2.639, 1.037], [1.54, 2.762, 6.438], [7.274, 1.09, 9.265], [6.876, 5.848, 0.808], [3.029, 2.743, 3.418], [5.276, 10.446, 4.62], [2.016, 10.831, 1.149], [9.8, 7.91, 3.179], [9.664, 5.958, 8.928], [9.378, 11.05, 6.434], [6.093, 0.444, 2.573], [5.36, 4.153, 10.456], [3.455, 6.06, 5.752], [5.397, 1.646, 4.922], [5.057, 3.971, 6.091], [0.187, 9.225, 5.712], [2.404, 7.857, 1.008], [1.561, 4.22, 1.571], [4.91, 7.409, 1.66], [2.756, 2.817, 8.557], [0.883, 4.055, 8.427], [1.597, 9.048, 7.449], [8.999, 10.815, 10.488], [6.863, 8.493, 0.43], [0.25, 8.948, 2.079], [5.391, 6.484, 10.156], [6.575, 9.938, 9.654], [4.251, 5.344, 8.104], [2.018, 7.218, 3.603], [9.783, 2.097, 3.046], [6.205, 5.014, 3.736], [2.77, 9.878, 5.084], [11.053, 4.475, 3.489], [9.55, 8.895, 0.965], [7.544, 0.25, 4.777], [10.98, 7.74, 7.541], [0.005, 9.946, 11.052], [7.268, 7.544, 2.865], [10.935, 0.124, 1.604], [1.401, 3.035, 10.963], [8.355, 4.347, 3.103], [7.372, 3.363, 5.01]], "Si": [[9.873, 9.521, 10.874], [0.81, 1.484, 5.731], [7.447, 11.248, 10.204], [4.726, 5.469, 6.588], [7.623, 6.485, 6.633], [6.102, 2.772, 5.864], [1.957, 3.776, 9.646], [3.861, 8.561, 1.236], [8.764, 10.649, 4.998], [6.465, 5.34, 10.757], [4.046, 9.527, 4.167], [8.375, 7.764, 4.012], [6.045, 0.357, 4.196], [9.669, 7.496, 8.419], [1.34, 7.558, 2.175], [9.775, 3.673, 2.802], [6.516, 7.296, 1.463], [0.488, 10.436, 1.069], [9.714, 0.57, 2.575], [1.577, 10.073, 6.128], [4.372, 5.254, 9.69], [0.151, 4.845, 1.973], [3.454, 6.681, 4.26], [5.982, 9.668, 11.158]]}}, "structure_relaxed_by_dft": {"cubic_cell_side_angstrom": 11.419, "positions_angstrom": {"B": [[2.055, 3.256, 0.684], [6.99, 0.226, 1.54], [10.216, 8.525, 2.089], [7.534, 1.603, 7.992], [0.345, 8.613, 6.881], [3.714, 2.967, 2.284], [8.462, 5.28, 8.776], [2.943, 10.86, 2.207], [5.021, 4.706, 3.138], [1.718, 3.195, 7.628], [9.639, 0.996, 6.692], [2.316, 1.529, 3.531], [7.305, 4.237, 3.973]], "N": [[1.103, 1.266, 4.094], [6.558, 11.19, 0.247], [3.67, 9.657, 2.51]], "O": [[7.8, 4.984, 9.93], [10.259, 4.105, 1.282], [9.77, 10.896, 3.748], [6.5, 2.121, 7.27], [10.647, 1.655, 6.106], [1.328, 0.2, 6.576], [9.672, 8.378, 9.735], [4.407, 9.275, 11.339], [4.928, 3.609, 2.337], [8.812, 1.667, 7.537], [3.14, 0.509, 2.962], [8.331, 0.448, 1.73], [2.861, 5.019, 10.195], [7.882, 5.11, 7.525], [8.237, 7.653, 7.557], [5.978, 6.458, 6.425], [8.232, 9.116, 4.879], [8.293, 6.558, 5.146], [3.921, 5.499, 3.299], [0.257, 6.442, 1.711], [4.383, 7.945, 4.392], [3.198, 2.63, 1.035], [1.532, 2.794, 6.379], [7.29, 1.065, 9.232], [6.896, 5.832, 0.847], [3.01, 2.742, 3.413], [5.284, 10.41, 4.624], [2.022, 10.803, 1.156], [9.794, 7.881, 3.186], [9.664, 5.927, 8.871], [9.38, 11.06, 6.428], [6.097, 0.41, 2.567], [5.375, 4.139, 10.475], [3.398, 6.042, 5.782], [5.389, 1.642, 4.891], [5.004, 3.959, 6.067], [0.163, 9.268, 5.652], [2.404, 7.821, 1.019], [1.562, 4.234, 1.512], [4.91, 7.372, 1.688], [2.773, 2.831, 8.5], [0.894, 4.072, 8.395], [1.554, 9.063, 7.406], [8.998, 10.778, 10.456], [6.859, 8.472, 0.447], [0.254, 8.937, 2.087], [5.403, 6.476, 10.178], [6.573, 9.895, 9.634], [4.285, 5.325, 8.12], [1.98, 7.196, 3.618], [9.775, 2.09, 3.066], [6.205, 5.029, 3.723], [2.761, 9.9, 5.082], [11.076, 4.463, 3.48], [9.541, 8.874, 0.972], [7.539, 0.247, 4.781], [10.902, 7.766, 7.465], [0.022, 9.907, 11.035], [7.257, 7.558, 2.895], [10.92, 0.126, 1.581], [1.422, 3.006, 10.909], [8.372, 4.355, 3.145], [7.34, 3.381, 5.034]], "Si": [[9.869, 9.486, 10.86], [0.803, 1.502, 5.673], [7.443, 11.209, 10.176], [4.692, 5.455, 6.586], [7.584, 6.463, 6.632], [6.059, 2.765, 5.856], [1.97, 3.771, 9.605], [3.862, 8.524, 1.253], [8.765, 10.635, 4.998], [6.481, 5.33, 10.778], [4.036, 9.508, 4.182], [8.38, 7.748, 4.035], [6.041, 0.342, 4.188], [9.641, 7.476, 8.396], [1.327, 7.54, 2.179], [9.78, 3.665, 2.821], [6.519, 7.283, 1.493], [0.498, 10.419, 1.066], [9.705, 0.573, 2.563], [1.551, 10.115, 6.103], [4.39, 5.243, 9.705], [0.155, 4.836, 1.949], [3.41, 6.66, 4.286], [5.974, 9.641, 11.142]]}}, "notes_on_the_results": {"known_limit": "Over the 6 cells of amorphous Si₆₆B₃₄ oxynitride with 5% N, 4 of the 74 B atoms have only two neighbours. The learned potential's fast quench often leaves such atoms, so boron's coordination here, and the properties that depend on it, needn't be a real glass's."}, "run_times": ["melt and quench on the learned potential PET-MAD-S 1.6 (with VASP's single points, to correct its pressure), 6 runs (98 to 103 atoms): 6,186 to 8,020 s each on 4 vCPUs (AMD EPYC).", "r²SCAN+rVV10 relaxation in VASP, 6 runs (98 to 103 atoms): 346 to 1,033 s each on 16 vCPUs (AMD EPYC).", "r²SCAN response to a field in VASP, 4 runs (98 to 103 atoms): 1,071 to 2,017 s each on 16 vCPUs (AMD EPYC, Intel Xeon).", "r²SCAN+rVV10 force constants in VASP, 4 runs (98 to 103 atoms): 376 to 825 s each on 16 vCPUs (AMD EPYC, Intel Xeon).", "r²SCAN+rVV10 elastic constants in VASP, 6 runs (98 to 103 atoms): 587 to 1,215 s each on 16 vCPUs (AMD EPYC, Intel Xeon).", "HSE06 levels in VASP, 4 runs (98 to 103 atoms): 77 to 177 s each on 16 vCPUs (AMD EPYC).", "r²SCAN optical spectrum in VASP, 4 runs (98 to 103 atoms): 506 to 832 s each on 16 vCPUs (AMD EPYC).", "r²SCAN response to a field in VASP (again, by damped steps, as the Born charges had missed their sum rule), 3 runs (98 to 103 atoms): 1,675 to 2,417 s each on 16 vCPUs (AMD EPYC, Intel Xeon)."]}